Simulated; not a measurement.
{"formula": "Ac2O2(SO4)", "space_group": "C2/c", "property": "refractive index and optical absorption", "method": {"name": "r²SCAN by independent particles, moved to HSE06's gap, without excitons, local fields, phonons or spin–orbit coupling", "program": "dft", "known_error": "In our tests on 54 crystals with direct gaps over 1.2 eV, it missed the refractive index measured below the gap by 3% on average, while Abbe numbers were about a quarter too high, and absorption near the edge was often only half the measured."}, "notes": ["The onsets share the error of HSE06's gap. In our tests on 19 crystals other than halides to which it gave over 6 eV, HSE06 missed the measured gap, mostly an edge of absorption, by 0.65 eV on average, and was usually too narrow.", "The remaining notes are on the crystal's structure and ground state.", "The gap in r²SCAN is typically 20 to 30% too narrow, by our tests."], "caution": "Some of these results are doubtful; see the notes after them.", "structure": {"cell": {"a": 14.993, "b": 4.381, "c": 8.618, "beta": 106.73}, "sites": [["Ac", "8f", 0.1651, 0.0054, 0.0827], ["S", "4e", 0, 0.4416, 0.25], ["O", "8f", 0.0011, 0.243, 0.3906], ["O", "8f", 0.0853, 0.3699, 0.7908], ["O", "8f", 0.248, 0.4899, 0.6239]], "relaxed_in": "r²SCAN", "starting_structure": "a guess, made by putting other elements into another crystal's structure, and relaxing or resizing it with learned potentials"}, "values": {"refractive_index_at_long_wavelengths": 1.82, "electronic_permittivity": 3.33, "refractive_index_at_589_nm": 1.84, "refractive_index_at_589_nm_by_polarisation": {"perpendicular to the bc plane": 1.83, "along c": 1.85, "along b": 1.85}, "birefringence_at_long_wavelengths": 0.016, "birefringence_at_589_nm": 0.017, "abbe_number": 61, "onset_of_direct_absorption_at_1_per_μm_eV": 6.59, "onset_above_band_gap_eV": 0.33, "onset_of_direct_absorption_at_10_per_μm_eV": 7.5, "direct_absorption_at_589_nm_per_μm": 0, "efficiency_of_an_ideal_solar_cell_0.5_μm_thick_by_direct_absorption_percent": 0.0}, "ground_state": {"method": "r²SCAN", "program": "dft", "energy_above_hull_meV_per_atom": 0, "magnetic_order": "none"}, "notes_on_the_results": {"notes": ["Every transition is moved up by 0.97 eV, which makes the least direct gap 6.54 eV, as in HSE06. The band gap in HSE06 is 6.27 eV, and without phonons nothing is absorbed between the two.", "The transition across r²SCAN's least direct gap, at Γ, is allowed: its Kane energy 2|p|²/m is 2.51 eV, as a mean over polarisations. That is summed over the 2 transitions within about 0.03 eV of the lowest.", "Some polarisation reaches 1 per μm at 6.56 eV, and at 7.13 eV all of them do, a spread of 0.57 eV. The first polarisation lies along c and the last perpendicular to the bc plane, 89° apart.", "Up to 14 eV, the mean ε₂, smoothed by 0.1 eV, has peaks of 4.5 at 9.2 eV and 5.1 at 10.8 eV.", "Spin–orbit coupling, which is left out, narrows the least direct gap by 0.11 eV, and may move the onsets by as much."]}, "run_times": {"this_property": ["HSE06 single point with band energies (18 atoms, 30 k-points, bands at 5 k-points): 26 s on 32 vCPUs (Intel Xeon).", "r²SCAN single point with independent-particle optics, 2 runs (18 atoms, 80 k-points): 1.7 min (1 k-point for the optics, 87 empty bands) and 24 min (109 empty bands, k·p interpolation between the k-points) on 4 vCPUs (Intel Xeon).", "Together these used 1.9 vCPU-hours."]}}